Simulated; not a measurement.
{"formula": "Co2Ni2Ir5", "space_group": "C2/m", "property": "plasma frequency and Fermi velocity", "method": {"name": "r²SCAN", "program": "The DFT code and BoltzTraP2 26.3.1", "known_error": "In our tests on 28 metals, its plasma frequencies missed the measured ones by 13% in the median and were mostly too high, most of all in the magnets Fe and FeSn, at 1.7 and 2.6 times the measured."}, "notes": ["BoltzTraP2 interpolated the bands from 10784 irreducible k-points. The sums over the Fermi surface are at 300 K, without spin–orbit coupling. The plasma frequency is Drude's, unscreened. All electrons are taken to have one mean free path λ, which isn't calculated. Correlations that make electrons heavier are left out.", "These are the figures of the magnetic order that is given, and can change much with that order.", "The remaining notes are on the crystal's structure and ground state.", "r²SCAN puts the magnetic metals Cr, Fe and Co too low in energy beside many of their compounds, so one that has been made can seem unstable, most of all where that element is among its competing phases.", "r²SCAN can give a metal moments that are too large, or that the real one lacks, and can choose the wrong order."], "structure": {"cell": {"a": 11.089, "b": 3.767, "c": 5.87, "beta": 108.59}, "sites": [["Co", "4i", 0.1051, 0, 0.6574], ["Ni", "4i", 0.4472, 0, 0.6658], ["Ir", "2a", 0, 0, 0], ["Ir", "4i", 0.2246, 0, 0.3386], ["Ir", "4i", 0.3344, 0, 0.0067]], "relaxed_in": "r²SCAN", "starting_structure": "a calculated one from the Alexandria database"}, "values": {"plasma_frequency_eV": 4.02, "rms_fermi_velocity_1e5_m_per_s": 2.79, "resistivity_times_mean_free_path_1e-16_ohm_m2": 9.99, "lowest_plasma_frequency_eV": 3.23, "highest_plasma_frequency_eV": 4.5, "resistivity_times_mean_free_path_along_best_axis_1e-16_ohm_m2": 8.49, "resistivity_times_mean_free_path_along_worst_axis_1e-16_ohm_m2": 13.2, "spin_polarisation_of_current_percent": 5}, "ground_state": {"method": "r²SCAN", "program": "dft", "energy_above_hull_meV_per_atom": 67, "magnetic_order": "ferromagnetic"}, "notes_on_the_results": {"notes": ["The plasma frequency is 4.50 eV along b, 4.21 at 5° from a and 3.23 at 5° from the normal to the ab plane, with a root mean square of 4.02.", "The resistivity times λ is 8.49 × 10⁻¹⁶ Ω m² along b, 9.37 at 4° from a and 13.2 at 4° from the normal to the ab plane, with a harmonic mean of 9.99.", "The mean plasma frequency is 2.91 eV for the majority spin and 2.77 eV for the minority spin, which add in squares. In these sums the two spins have 0.42 and 0.61 states per eV and atom, with root-mean-square velocities of 3.15 and 2.50 × 10⁵ m/s. With one relaxation time, the current's spin polarisation is 5%, in favour of the majority spin."]}, "run_times": {"this_property": ["r²SCAN single point with band energies, 40 runs (9 atoms, 784 k-points, spin-polarised): from 22 s (bands at 186 k-points) to 60 s (bands at 453 k-points) on 16 vCPUs, summing to 26 min.", "BoltzTraP2, band interpolation and Boltzmann transport, 3 runs (9 atoms, 17 bands): from 5 s (186 irreducible k-points) to 14 s (1,405 irreducible k-points) on 4 vCPUs (Intel Xeon), summing to 25 s.", "BoltzTraP2, band interpolation and Boltzmann transport, 2 runs (9 atoms, 18 bands): 45 s (3,630 irreducible k-points) and 6.1 min (10,784 irreducible k-points) on 32 vCPUs (AMD EPYC).", "Together these used 11 vCPU-hours."]}}